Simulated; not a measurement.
{"formula": "RbLi6SbO6", "space_group": "R-3m", "property": "elastic stiffness", "method": {"name": "r²SCAN, from the stresses under strains of about 1% with the atoms relaxed, at 0 K", "program": "dft", "known_error": "In our tests of r²SCAN on semiconductors and insulators without moments, the bulk modulus was typically 6% from the measured one (167 crystals), and the shear modulus 4%, mostly too high (57)."}, "notes": ["The constants are the independent ones, in Voigt's notation, with x along a and y in the plane of a and b.", "The first three moduli are a polycrystal's, as Hill's means of Reuss's and Voigt's bounds, and they give the sound speeds and the Debye temperature. The hydrostatic bulk modulus is a single crystal's, in the limit of zero pressure. The minimum conductivity is Cahill's estimate of what vibrations alone would carry in the same solid fully disordered, at high temperature, and isn't the crystal's.", "An elastically stable crystal can still have unstable vibrations.", "The values leave out spin–orbit coupling.", "The remaining notes are on the crystal's structure and ground state.", "The gap in r²SCAN is typically 20 to 30% too narrow, by our tests."], "values": {"bulk_modulus_GPa": 97.6, "shear_modulus_GPa": 62.4, "young_modulus_GPa": 154, "poisson_ratio": 0.24, "elastically_stable": true, "elastic_constants_GPa": {"C11": 177, "C12": 66.7, "C13": 43.3, "C33": 218, "C44": 64.9, "C14": 14.9}, "density_g_per_cm3": 4.02, "hydrostatic_bulk_modulus_GPa": 97.5, "bulk_modulus_bounds_GPa": [97.5, 97.7], "shear_modulus_bounds_GPa": [60.0, 64.9], "universal_anisotropy_index": 0.42, "bulk_over_shear_modulus": 1.56, "young_moduli_along_x_y_z_GPa": [142, 142, 203], "linear_compressibilities_along_x_y_z_per_TPa": [3.54, 3.54, 3.18], "longitudinal_sound_speed_km_per_s": 6.71, "transverse_sound_speed_km_per_s": 3.94, "mean_sound_speed_km_per_s": 4.37, "debye_temperature_K": 600, "minimum_lattice_thermal_conductivity_W_per_m_K": 1.7}, "structure": {"cell": {"a": 8.273, "c": 7.205}, "sites": [["Rb", "3a", 0, 0, 0], ["Li", "18g", 0.343, 0, 0.5], ["Sb", "3b", 0, 0, 0.5], ["O", "18h", 0.1182, 0.8818, 0.6532]], "relaxed_in": "r²SCAN", "starting_structure": "a calculated one, made by putting other elements into a structure from the Materials Project or the Crystallography Open Database and relaxing it with the learned potential PET-OMat"}, "ground_state": {"method": "r²SCAN", "program": "dft", "energy_above_hull_meV_per_atom": 0, "magnetic_order": "none"}, "run_times": {"this_property": ["r²SCAN relaxation in a fixed cell for the elastic constants, 4 runs (14 atoms, 144 k-points): from 9 s (5 steps) to 15 s (4 steps) on 16 vCPUs (Intel Xeon), summing to 48 s."]}}